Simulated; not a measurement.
{"formula": "NbCo2Ru", "space_group": "P4/mmm", "property": "magnetic moments under pressure", "method": {"name": "r²SCAN, from cells of slightly less and more volume with the shape and atoms relaxed, at 0 K", "program": "dft", "known_error": "In our tests of r²SCAN on three strongly magnetic metals, the net moment's fall with pressure was within 12% of the measured one in two of them, but three times too small in YFe₂, and in 29 crystals whose d ln m/d ln V was 1 or more, another meta-GGA found no magnetic order in half, and typically differed by a factor of two in the rest."}, "notes": ["The remaining notes are on the crystal's structure and ground state.", "r²SCAN puts the magnetic metals Cr, Fe and Co too low in energy beside many of their compounds, so one that has been made can seem unstable, most of all where that element is among its competing phases.", "r²SCAN can give a metal moments that are too large, or that the real one lacks, and can choose the wrong order."], "values": {"log_moment_slope_with_log_volume": 2.03, "hydrostatic_bulk_modulus_GPa": 209}, "structure": {"cell": {"a": 3.776, "c": 3.686}, "sites": [["Nb", "1a", 0, 0, 0], ["Co", "2e", 0, 0.5, 0.5], ["Ru", "1c", 0.5, 0.5, 0]], "relaxed_in": "r²SCAN", "starting_structure": "a calculated one from the Alexandria database"}, "ground_state": {"method": "r²SCAN", "program": "dft", "energy_above_hull_meV_per_atom": 61, "magnetic_order": "antiferromagnetic"}, "notes_on_the_results": {"notes": ["With 2% less and more volume (steps of 0.02 in ln V), and the shape and atoms relaxed, in the same magnetic order, the pressure changes by +4.36 and −4.00 GPa, which is a bulk modulus of 209 GPa. Each 1% of volume changes a by 0.34% and c by 0.33%.", "The integral of the spin density's size, which is 0.80 μB per atom, changes by −4.21% when squeezed and by +3.91% when stretched, so d ln m/d ln V is 2.03."]}, "run_times": {"this_property": ["r²SCAN relaxation in a fixed cell, 7 runs (8 atoms, 810 k-points, spin-polarised, 1 step): 15 to 25 s each on 16 vCPUs (Intel Xeon), summing to 2.5 min."]}}